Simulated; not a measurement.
{"formula": "MgCrSiO5", "space_group": "C2/c", "property": "Bader charges", "method": {"name": "r²SCAN+U (U = 1 eV on Cr), with Bader's analysis of the density", "program": "our DFT code", "known_error": "In our tests on over 100 crystals, our DFT code's and VASP's mean charges of an element differed by 0.01 e in the median, and by about 0.3 e at most, in perchlorates, where our DFT code's match a calculation with all the electrons."}, "notes": ["Sites are numbered by element in the order of the structure's list, and are given only where an element's atoms differ by 0.05 e or more.", "A Bader charge is not an oxidation state: in a salt it's usually smaller, and in an alloy it also counts how the atoms share the space.", "Our own script averages the atoms' charges, and gives any maximum of the density on a bond between two like atoms of a non-metal or metalloid to those atoms.", "The remaining notes are on the crystal's structure and ground state.", "r²SCAN+U can choose the wrong magnetic order, or give one to a crystal that really has none."], "caution": "The crystal's structure or ground state is in some doubt; see the notes after the results.", "structure": {"cell": {"a": 6.296, "b": 8.314, "c": 6.816, "beta": 114.25}, "sites": [["Mg", "4e", 0, 0.3288, 0.25], ["Cr", "4a", 0, 0, 0], ["Si", "4e", 0, 0.6787, 0.25], ["O", "4e", 0, 0.0837, 0.25], ["O", "8f", 0.1219, 0.2124, 0.6275], ["O", "8f", 0.181, 0.4484, 0.9172]], "relaxed_in": "r²SCAN+U (U = 1 eV on Cr)", "starting_structure": "a calculated one from the Alexandria database"}, "values": {"mean_charges_e": {"Mg": 1.79, "Cr": 2.14, "Si": 3.31, "O": -1.45}, "charges_of_unlike_sites_e": {"O1": -1.11, "O2": -1.56, "O3": -1.51}, "mean_basin_volumes_Å3": {"Mg": 5.4, "Cr": 6.7, "Si": 2.8, "O": 13.3}}, "ground_state": {"method": "r²SCAN+U", "program": "our DFT code", "energy_above_hull_meV_per_atom": 97, "magnetic_order": "antiferromagnetic", "kind_of_order_is_decided_in_this_method": false}, "notes_on_the_results": {"notes": ["The remaining notes are on the crystal's structure and ground state.", "The magnetic order is undecided, since the lowest states are too close to rank with confidence.", "The gap depends on the order: in r²SCAN+U and on the same k-points, another state, with a net moment of 2.0 μB per formula unit, has a gap that is 0.13 eV narrower.", "In our tests on oxides of tetravalent or pentavalent Cr, so narrow a gap in r²SCAN with a U was typically a quarter of HSE06's. So it may be several times too narrow, though the only one that we could set against measurement was too wide."]}, "run_times": {"this_property": ["Our DFT code, r²SCAN+U single point with Bader charges (32 atoms, 144 k-points, spin-polarised): 81 s on 16 vCPUs (AMD EPYC)."]}}